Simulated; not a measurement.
{"formula": "C12H19N5O2", "space_group": "P-1", "property": "effective masses", "method": {"name": "r²SCAN+rVV10 without spin–orbit coupling or phonons, as the bare bands' conductivity masses, averaged over each edge's carriers at 300 K", "program": "The DFT code and BoltzTraP2 26.3.1"}, "notes": ["A carrier's mass is the harmonic mean over directions.", "The distance to the next band is the least at one k-point, among the states within 0.1 eV of the edge.", "A density-of-states mass gives the effective density of states at 300 K, and can lie under the conductivity mass where a band isn't parabolic.", "Values are capped at 50 mₑ. A heavier mass is only rough, and the interpolation's noise can make it far too light.", "Coordinates of k are in the reciprocal axes of the conventional cell.", "The remaining notes are on the crystal's structure and ground state.", "In a crystal of molecules, the gap in r²SCAN+rVV10 was typically 35 to 45% narrower than by G₀W₀ in our tests."], "structure": {"cell": {"a": 7.691, "b": 9.332, "c": 9.577, "alpha": 102.98, "beta": 110.28, "gamma": 102.93}, "sites": [["C", "2i", 0.0313, 0.3401, 0.0426], ["C", "2i", 0.0527, 0.2001, 0.0927], ["C", "2i", 0.0912, 0.9927, 0.7225], ["C", "2i", 0.0946, 0.1074, 0.3126], ["C", "2i", 0.102, 0.1433, 0.7017], ["C", "2i", 0.2497, 0.5104, 0.2937], ["C", "2i", 0.2604, 0.7975, 0.7343], ["C", "2i", 0.2649, 0.0676, 0.3906], ["C", "2i", 0.2864, 0.3768, 0.3511], ["C", "2i", 0.2869, 0.4123, 0.7641], ["C", "2i", 0.4411, 0.2375, 0.8786], ["C", "2i", 0.4495, 0.0755, 0.8262], ["H", "2i", 0.0002, 0.315, 0.9178], ["H", "2i", 0.0875, 0.8952, 0.9695], ["H", "2i", 0.0903, 0.6283, 0.9392], ["H", "2i", 0.1272, 0.5397, 0.3128], ["H", "2i", 0.1539, 0.7333, 0.6126], ["H", "2i", 0.1619, 0.1602, 0.059], ["H", "2i", 0.1901, 0.4154, 0.6514], ["H", "2i", 0.2259, 0.7353, 0.8101], ["H", "2i", 0.2368, 0.4604, 0.8531], ["H", "2i", 0.3186, 0.4062, 0.4763], ["H", "2i", 0.3491, 0.8958, 0.469], ["H", "2i", 0.3802, 0.6142, 0.3551], ["H", "2i", 0.4062, 0.8026, 0.7409], ["H", "2i", 0.4373, 0.4836, 0.7975], ["H", "2i", 0.4158, 0.3571, 0.3372], ["H", "2i", 0.4198, 0.2607, 0.9886], ["H", "2i", 0.4214, 0.6775, 0.0997], ["H", "2i", 0.4398, 0.9433, 0.0776], ["H", "2i", 0.4924, 0.0613, 0.7275], ["O", "2i", 0.2065, 0.4701, 0.1292], ["O", "2i", 0.4399, 0.1498, 0.4335], ["N", "2i", 0.0531, 0.8188, 0.3631], ["N", "2i", 0.112, 0.2386, 0.2626], ["N", "2i", 0.2291, 0.9284, 0.4165], ["N", "2i", 0.2606, 0.9581, 0.7805], ["N", "2i", 0.2834, 0.2539, 0.7521]], "relaxed_in": "r²SCAN+rVV10", "starting_structure": "a measured one from the Crystallography Open Database"}, "values": {"electron_mass_mₑ": 5.9, "electron_masses_by_direction_mₑ": {"at 7° from [10−1]": 3.4, "at 6° from [101]": 4.9, "normal to the ac plane": "over 50"}, "electron_density_of_states_mass_mₑ": 6.1, "effective_density_of_conduction_states_at_300_K_per_cm3": 3.8e+20, "conduction_bottom_at": "zone-boundary point k = (0.5, 0, −0.5)", "distance_to_the_next_conduction_band_eV": 0.14, "hole_mass_mₑ": 11, "hole_masses_by_direction_mₑ": {"at 15° from [10−1]": 6.1, "at 3° from [101]": 11, "at 3° from the normal to the ac plane": 34}, "hole_density_of_states_mass_mₑ": 9.5, "effective_density_of_valence_states_at_300_K_per_cm3": 7.3e+20, "valence_top_at": "near k = (−0.44, 0.44, 0.08)", "distance_to_the_next_valence_band_eV": 0.0}, "ground_state": {"method": "r²SCAN+rVV10", "program": "dft", "energy_above_hull_meV_per_atom": 214, "magnetic_order": "none"}, "notes_on_the_results": {"notes": ["Electrons, whose edge lies at the zone-boundary point k = (0.5, 0, −0.5): 3.38 mₑ at 7° from [10−1], 4.86 at 6° from [101] and 150 normal to the ac plane, with a harmonic mean of 5.90. Their density-of-states mass, with all bands and valleys, is 6.14 mₑ. At the edge's own wavevector, the next band lies 0.32 eV higher. Among the states within 0.1 eV of the edge, that vertical distance falls to about 0.14 eV.", "The remaining notes are on the crystal's structure and ground state.", "Its volume ends 7% smaller than in the measured structure from which it began. The calculation leaves out thermal and zero-point expansion."], "on_the_method": {"known_error": "We have no test on crystals of molecules or on bands as narrow as its electrons' and holes', whose masses depend strongly on the functional, and whose real carriers often hop as small polarons."}}, "run_times": {"this_property": ["r²SCAN+rVV10 single point with band energies, 6 runs (76 atoms, 18 k-points): from 7 s (bands at 1 k-point) to 58 s (bands at 320 k-points) on 16 vCPUs, summing to 2.9 min.", "BoltzTraP2, band interpolation and Boltzmann transport (76 atoms, 6 bands, 317 irreducible k-points): 3 s on 4 vCPUs (AMD EPYC).", "Together these used 47 vCPU-minutes."]}}